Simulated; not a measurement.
{"film": "amorphous In–Ga–Zn oxide (In:Ga:Zn = 3:1:1)", "defect": "one H in an oxygen vacancy", "method": "Plane-wave PAW DFT in VASP 6.6.1, with the potentials In_d, Ga_d_GW, Zn, O and H, at 450 eV, in a periodic amorphous cell of about 72 metal atoms, made self-consistent at the one k-point (¼, ¼, ¼). Each run begins with a rough one in PBEsol, which in a charged cell gives a BRMIX warning, as it starts from neutral atoms. Every run is a single point at a structure that r²SCAN relaxed in our DFT code, in a cell that a learned potential had quenched. A defect's structure is a minimum from a search about one site. It needn't be the lowest there, nor its charge the stable one. The cell has one defect for about 100 O, and a uniform background cancels any charge. Its O are matched to the perfect film's by the least movement, which also names any vacant site, and a distance from the defect is from the nearest of that site and its H. r²SCAN and LAK are meta-GGAs, and HSE06 is a screened hybrid. A shift is a core electron's binding energy, as XPS sees it, less its element's mean in the perfect cell. An initial-state shift has no hole, and is that of the depth of r²SCAN's 1s level, for the metals too. A shift with the hole comes from the cost in total energy of taking an electron from one atom's O 1s, In 3d, Ga 2p or Zn 2p shell and out of the cell, while the valence electrons relax, without spin, and the atoms and the other core electrons are held. That cost less the 1s level's depth is set against its mean over eight O, or two atoms of that metal, drawn at random from the perfect cell, and the difference is added to the initial-state shift. A defect's cell is aligned with the perfect one on the levels of the half of the atoms that lie furthest from the defect. The atoms described are any hydroxyl's O, the nearest metal to any H on metal and, where electrons are trapped, the nearby metal or pair of metals whose spheres gain most s electrons in r²SCAN. Beside an H, those must also match the metals that hold the electrons in our DFT code. If that leaves no O or no metal, the most changed one is added, which is that within 4 Å whose 1s level the defect moves most, up or down. In, Ga and Zn count as bonded to O within 2.65, 2.35 and 2.5 Å, and to H within 2.45, 2.2 and 2.25, and H to O within 1.3.", "film's_making": "The film is modelled by 8 cubic, periodic and stoichiometric cells of 168 atoms, with no surface and no hydrogen of their own. A learned potential cooled each from a melt, at 10 K/ps from 1,900 to 700 K, at no pressure. r²SCAN relaxed the cells to zero pressure, though a cube keeps a shear stress of about 1 GPa, and aged them: it put a vacancy (neutral, and +2) or a proton at each O, or a hydride beside each metal atom, relaxed, undid that and relaxed again, and kept any form that was over 0.04 eV lower with no O–O or metal–metal bond. A wider search can still find lower ones. A sputtered or ALD film isn't made so, and its structure may differ.", "known_errors": "An initial-state shift can have the wrong sign beside a defect: in our first 450 or so defects, r²SCAN's hole added 0.4 to 1.0 eV at a hydroxyl, and took 0.3 to 1.0 eV from a metal with trapped electrons, 0.2 ± 0.1 from a hydride's metal and 0.1 ± 0.2 from an O beside a vacancy. Beside a charged defect that was alone, with no free carriers, the shifts would be roughly 0.2 eV higher for each positive charge and lower for each negative one, which can be 100% of them, and that isn't added. The few drawn atoms leave the zero of the shifts with a hole unsure by about 0.04 eV, or 8% of a shift of 0.5 eV. In five defects' cells, a cutoff of 600 eV or four k-points moved r²SCAN's shifts by at most 0.01 eV, or 2% of their mean size. Between gases, such shifts were within about 5% of those of PySCF with all electrons, though each metal had only two or three gases. No larger cell was tried, and no second code has repeated a film.", "lab_check": "Against hydroxyls' measured O 1s shifts in eight crystalline hydroxides and oxyhydroxides, r²SCAN's were 14% (0.16 eV) off on average, mostly too small, which passes our bar of 25%. LAK's and HSE06's were 12% off. In amorphous InGaZnO₄, ZnGa₂O₄ and ZnAl₂O₄, seven separations of O 1s from a metal's line, less the same in that metal's own oxide, were 92% (0.23 eV) off in r²SCAN, which misses that bar, though the sources themselves scatter by 0.1 to 0.3 eV. The shifts of metal–metal bonds in GaSe and InSe had the right sign and were 33% too small, but are too few for a test. No shift at a vacancy or a hydride was checked.", "series": "XPS shifts: single H atoms in oxygen vacancies in amorphous In–Ga–Zn oxide (In:Ga:Zn = 3:1:1)", "cell": {"name": "cell 2, site 159, from a later search", "atoms_with_no_defect": "In42 Ga14 Zn14 O98", "side_Å": 12.91, "film's_density_g/cm³": 6.27}, "charge": "−1", "hydrogen_is": "H on metal", "metals_about_the_vacant_site_in_the_perfect_film": "In2Zn2", "atoms_within_4_Å_of_the_defect_or_described_below,_by_their_numbers_in_this_cell,_xyz_in_Å": "the vacant site: -0.18 -0.53 0.38; H 167: 0.00 0.00 0.00; Zn 65: 1.63 0.18 0.39; In 21: -1.41 0.74 -1.07; In 30: -1.03 -1.12 2.35; Zn 62: -0.52 -2.51 -0.73; O 96: -2.00 -1.32 -1.24; O 141: 2.26 -1.65 0.72; O 131: 1.60 2.17 0.80; O 153: 0.93 -0.35 2.97; O 118: -0.14 0.33 -2.86; O 148: -2.73 0.84 0.68; O 87: 2.54 0.61 -1.35; O 81: -0.44 2.61 -1.28; Zn 60: -3.07 -1.29 0.54; O 85: 0.88 -2.65 -2.00; In 0: 1.93 -0.86 -2.72; O 162: -1.07 -4.07 0.19; O 79: -1.72 0.60 3.51; In 5: -2.09 2.14 2.17; In 38: 2.21 -2.05 2.76; O 90: 0.42 -3.17 2.92; In 15: 2.64 2.73 -1.01; Ga 48: 0.10 2.17 -3.29; O 125: -0.19 2.89 2.69; In 8: 0.18 3.92 0.66", "about_this_form": ["In r²SCAN this form's highest filled level lies over the conduction edge or within 0.3 eV of it, so in a larger cell the band may take its electrons.", "Its H is bonded as at charge +1, and metals nearby trap the two further electrons. Except in Ga-rich films with no In, such forms nearly always lie over their site's form at +1 in HSE06, even with the Fermi level at the conduction edge."], "atoms": [{"line": "O 1s of atom 90", "is": "the most changed O within 4 Å", "neighbours_(and_how_many_O_each_metal_has)": "In at 2.11 Å (6 O), In at 2.11 Å (5 O), In at 2.17 Å (6 O), In at 2.58 Å (4 O)", "from_the_defect_Å": 3.72, "in_the_perfect_film": "In at 2.14 Å (5 O), In at 2.16 Å (6 O), In at 2.24 Å (6 O), In at 2.31 Å (5 O)", "moved_from_there_Å": 0.15, "initial-state_shift_in_r²SCAN_eV": -0.01, "of_which_the_change_from_the_perfect_film_eV": -0.28, "shift_with_the_hole_eV": {"r²SCAN": -0.22, "LAK": -0.23, "HSE06": -0.25}}, {"line": "Zn 2p of atom 65", "is": "the nearest metal to an H on metal", "neighbours": "O at 1.96, 2.01 and 2.03 Å; H at 1.68 Å; nearest metal In at 3.09 Å", "from_the_defect_Å": 1.68, "in_the_perfect_film": "O at 1.99, 2.00, 2.00 and 2.06 Å; nearest metal In at 3.12 Å", "moved_from_there_Å": 0.1, "initial-state_shift_in_r²SCAN_eV": 0.29, "of_which_the_change_from_the_perfect_film_eV": 0.44, "shift_with_the_hole_eV": {"r²SCAN": -0.05, "LAK": -0.06, "HSE06": -0.08}}, {"line": "In 3d of atom 30", "is": "a metal with a share of the trapped electrons", "neighbours": "O at 2.18, 2.19, 2.29 and 2.58 Å; nearest metal Zn at 2.72 Å", "from_the_defect_Å": 2.22, "in_the_perfect_film": "O at 2.05, 2.09, 2.12, 2.12 and 2.31 Å; nearest metal In at 3.19 Å", "moved_from_there_Å": 0.48, "s_electrons_gained_in_r²SCAN": 0.21, "initial-state_shift_in_r²SCAN_eV": 0.09, "of_which_the_change_from_the_perfect_film_eV": 0.12, "shift_with_the_hole_eV": {"r²SCAN": -0.66, "LAK": -0.64, "HSE06": -0.76}}], "other_atoms_within_4_Å": {"columns": "the atom (and its neighbours), its distance from the defect in Å, its initial-state shift in r²SCAN, and the change in that from the perfect film, in eV", "rows": ["In 21 (5 O and 1 H, was 6 O) 1.92 0.14 0.14", "Zn 62 (3 O, was 4 O) 2.29 0.61 0.68", "O 96 (InGaZn2) 2.56 0.62 0.27", "O 141 (In2Zn) 2.71 -0.45 0.09", "O 131 (In3Zn) 2.81 -0.28 -0.01", "O 153 (In2Ga) 2.82 -0.15 -0.11", "O 118 (In3Ga) 2.88 0.15 0.01", "O 148 (In3Zn) 2.91 0.15 0.03", "O 87 (In3Zn) 2.94 -0.26 -0.07", "O 81 (In3Ga) 2.94 -0.08 0.06", "Zn 60 (4 O, was 5 O) 2.99 0.59 0.45", "O 85 (In3Zn) 3.36 0.13 0.23", "In 0 (6 O) 3.44 0.18 -0.04", "O 162 (In3Zn) 3.66 -0.23 0.10", "O 79 (In3) 3.66 -0.69 -0.27", "In 5 (5 O) 3.69 -0.17 -0.14", "In 38 (5 O) 3.70 -0.09 -0.17", "In 15 (6 O) 3.93 -0.09 0.00", "Ga 48 (5 O) 3.94 -0.12 0.13", "O 125 (In3Ga) 3.96 0.26 -0.02", "In 8 (7 O) 3.98 0.26 0.02"]}, "initial-state_shifts_in_r²SCAN_of_the_cell's_97_O": {"mean_change_from_the_perfect_film_of_the_13_within_4_Å_eV": 0.0, "greatest_eV": {"here": 0.8, "at_the_same_sites_in_the_perfect_film": 0.88}, "number_over_+0.8_eV": {"here": 0, "at_the_same_sites_in_the_perfect_film": 1}}, "rough_addition_to_the_shifts_beside_the_defect_if_it_were_alone,_with_no_background_or_free_carriers,_as_a_point_charge_in_the_film's_calculated_static_permittivity_eV": -0.19, "mean_seconds_for_one_hole_on_16_vCPUs,_with_the_last_two_starting_from_r²SCAN's_orbitals": {"the start in PBEsol": 341, "r²SCAN": 758, "LAK": 1202, "HSE06": 3910}, "run_times": ["r²SCAN ground state, with core levels and field gradients, in VASP, 2 runs (168 atoms): 664 to 1,203 s each on 16 vCPUs (AMD EPYC, Intel Xeon).", "single points with a core hole in r²SCAN, then LAK, then HSE06, in VASP, 3 runs (168 atoms): 4,244 to 8,734 s each on 16 vCPUs (AMD EPYC, Intel Xeon).", "LAK ground state, with core levels and field gradients, in VASP (168 atoms): 1,116 s on 16 vCPUs (Intel Xeon).", "HSE06 ground state, with core levels and field gradients, in VASP (168 atoms): 3,029 s on 16 vCPUs (AMD EPYC)."]}